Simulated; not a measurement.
{"formula": "RbAmO2", "space_group": "P6_3/mmc", "property": "Bader charges", "method": {"name": "r²SCAN, with Bader's analysis of the density", "program": "our DFT code", "known_error": "In our tests on over 100 crystals, our DFT code's and VASP's mean charges of an element differed by 0.01 e in the median, and by about 0.3 e at most, in perchlorates, where our DFT code's match a calculation with all the electrons."}, "notes": ["A Bader charge is not an oxidation state: in a salt it's usually smaller, and in an alloy it also counts how the atoms share the space.", "Our own script averages the atoms' charges, and gives any maximum of the density on a bond between two like atoms of a non-metal or metalloid to those atoms.", "Electrons between the atoms, as in an electride, count as an atom's unless the density has a maximum there.", "The values leave out spin–orbit coupling.", "The remaining notes are on the crystal's structure and ground state.", "Nearly all the compounds of Am from which the hull is built are copies of like elements' compounds, so a missing competing phase is likelier than usual.", "A partly filled 5f shell has several states in r²SCAN, and a calculation can end in one that is up to 0.1 eV per atom above the lowest, with another gap and another ranking of the magnetic orders. In our tests against measurement, r²SCAN bound trivalent americium too weakly, by about 0.8 eV for each Am atom, and tetravalent by 0.4. So it can make americium divalent where it really isn't.", "The ground state's moments on americium are the spins alone, without the orbital moments that spin–orbit coupling brings. In trivalent americium, the usual kind, the orbital moment cancels the spin, so americium may really have no moment.", "r²SCAN can give a metal moments that are too large, or that the real one lacks, and can choose the wrong order."], "caution": "The crystal's structure or ground state is in some doubt; see the notes after the results.", "values": {"mean_charges_e": {"Rb": 0.8, "Am": 1.96, "O": -1.38}, "mean_basin_volumes_Å3": {"Rb": 24.2, "Am": 18.5, "O": 15.4}}, "structure": {"cell": {"a": 3.627, "c": 12.93}, "sites": [["Rb", "2c", "1/3", "2/3", 0.25], ["Am", "2a", 0, 0, 0], ["O", "4f", "1/3", "2/3", 0.5888]], "relaxed_in": "r²SCAN", "starting_structure": "a guess, made by putting other elements into another crystal's structure, with its cell estimated from like compounds, by learned potentials and a fit to DFT's volumes"}, "ground_state": {"method": "r²SCAN", "program": "our DFT code", "energy_above_hull_meV_per_atom": 0, "magnetic_order": "ferromagnetic", "kind_of_order_is_decided_in_this_method": false}, "notes_on_the_results": {"notes": ["The remaining notes are on the crystal's structure and ground state.", "The magnetic order is undecided, since the lowest states are too close to rank with confidence.", "r²SCAN puts the filled 5f levels of americium too high and the empty ones too low, which can close a gap, and then makes its magnetic order unreliable. Such salts are usually insulators, so the real crystal may well have a gap.", "Spin–orbit coupling takes the ground state's density of states at the Fermi level from 0.14 to 0.39 per eV per atom."]}, "run_times": {"this_property": ["Our DFT code, r²SCAN single point with Bader charges (8 atoms, 784 k-points, spin-polarised): 91 s on 4 vCPUs (Intel Xeon)."]}}